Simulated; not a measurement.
{"formula": "Sr2AuGe", "space_group": "P2_1/m", "property": "Bader charges", "method": {"name": "r²SCAN, with Bader's analysis of the density", "program": "our DFT code", "known_error": "In our tests on over 100 crystals, our DFT code's and VASP's mean charges of an element differed by 0.01 e in the median, and by about 0.3 e at most, in perchlorates, where our DFT code's match a calculation with all the electrons."}, "notes": ["A Bader charge is not an oxidation state: in a salt it's usually smaller, and in an alloy it also counts how the atoms share the space.", "Our own script averages the atoms' charges, and gives any maximum of the density on a bond between two like atoms of a non-metal or metalloid to those atoms.", "Electrons between the atoms, as in an electride, count as an atom's unless the density has a maximum there.", "The values leave out spin–orbit coupling."], "structure": {"cell": {"a": 6.11, "b": 4.643, "c": 8.789, "beta": 108.77}, "sites": [["Sr", "2e", 0.2064, 0.25, 0.4237], ["Sr", "2e", 0.7142, 0.25, 0.9342], ["Au", "2e", 0.1644, 0.25, 0.7799], ["Ge", "2e", 0.6471, 0.25, 0.2859]], "relaxed_in": "r²SCAN", "starting_structure": "a calculated one from the Alexandria database"}, "values": {"mean_charges_e": {"Sr": 1.35, "Au": -1.39, "Ge": -1.31}, "mean_basin_volumes_Å3": {"Sr": 21.6, "Au": 37.5, "Ge": 37.3}}, "ground_state": {"method": "r²SCAN", "program": "our DFT code", "energy_above_hull_meV_per_atom": 58, "magnetic_order": "none"}, "run_times": {"this_property": ["Our DFT code, r²SCAN single point with Bader charges (8 atoms, 378 k-points): 13 s on 16 vCPUs (AMD EPYC)."]}}